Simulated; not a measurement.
{"formula": "ZnGeP2", "space_group": "P-4m2", "property": "infrared spectrum", "method": {"name": "r²SCAN, from the harmonic vibrations at Γ and the Born charges", "program": "dft", "known_error": "In our tests of r²SCAN on 200 measured infrared and Raman lines of 41 crystals, half of the frequencies were within 1.6% and nine in ten within 7%, soft ones worst, but no intensity was compared with a measurement."}, "notes": ["By symmetry, the optical modes are A1, seen in Raman spectra alone; and 2B2 + 3E, seen in both Raman and infrared spectra.", "Only a few kinds of bond are examined in naming a mode's motion, so it may also stretch others.", "The lines are at their harmonic, transverse frequencies. Stability away from Γ wasn't calculated. Intensities are areas, averaged over directions and for a mole of the formula as it's written. A relative one has the largest as 100, and is null where symmetry forbids the line. Brackets give the direction of the field that is absorbed. Only the main shares of the kinetic energy are given."], "caution": "The crystal's structure or ground state is in some doubt; see the notes after the results.", "structure": {"cell": {"a": 3.806, "c": 5.483}, "sites": [["Zn", "1a", 0, 0, 0], ["Ge", "1c", 0.5, 0.5, 0.5], ["P", "2g", 0, 0.5, 0.247]], "relaxed_in": "r²SCAN", "starting_structure": "a calculated one from the Materials Project"}, "values": {"infrared_active_lines": 5, "strongest_line_cm-1": 354, "its_intensity_km_per_mol": 537, "total_intensity_km_per_mol": 943, "highest_polar_longitudinal_frequency_cm-1": 399, "lines": [{"frequency_cm-1": 102, "symmetry": "E (⊥ c)", "relative_intensity": 0, "raman_active": true, "kinetic_energy": "Zn 43%, Ge 37%, P 20%"}, {"frequency_cm-1": 227, "symmetry": "B2 (∥ c)", "relative_intensity": 6, "raman_active": true, "kinetic_energy": "Zn 66%, Ge 28%"}, {"frequency_cm-1": 341, "symmetry": "E (⊥ c)", "relative_intensity": 21, "raman_active": true, "kinetic_energy": "P 77%, Zn 23%", "motion": "stretches Zn–P"}, {"frequency_cm-1": 354, "symmetry": "E (⊥ c)", "relative_intensity": 100, "raman_active": true, "kinetic_energy": "P 72%, Ge 27%", "motion": "stretches Ge–P"}, {"frequency_cm-1": 365, "symmetry": "A1", "relative_intensity": null, "raman_active": true, "kinetic_energy": "P 100%"}, {"frequency_cm-1": 379, "symmetry": "B2 (∥ c)", "relative_intensity": 49, "raman_active": true, "kinetic_energy": "P 62%, Ge 36%", "motion": "stretches Ge–P"}]}, "ground_state": {"method": "r²SCAN", "program": "dft", "energy_above_hull_meV_per_atom": 28, "magnetic_order": "none"}, "notes_on_the_results": {"notes": ["The Born charges, as means over directions and each element's atoms, are 1.50 for Zn, 2.17 for Ge and −1.83 for P. A line's dipole needn't follow from the mean Born charges, since their principal values run from −2.18 to −1.52 for P.", "The remaining notes are on the crystal's structure and ground state.", "The crystal lies 28 meV per atom above another structure of this formula, a measured one (COD 2310649) in space group I-42d.", "In r²SCAN, a gap as narrow as this crystal's is often half the real one, or less."]}, "run_times": {"this_property": ["r²SCAN DFPT Γ-point phonons, permittivity and Born charges with their ground state (4 atoms, 490 k-points, further k-points of its own for the field's response): 25 s on 16 vCPUs (AMD EPYC)."]}}